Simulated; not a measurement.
{"title": "Infrared bands before and after a step. SiH₂Cl₂(g) → SiH₂Cl* + Cl*, at two bonded surface atoms (bare Ge and bare Ge) on otherwise H-covered Si(110)", "sort": "dissociative adsorption", "process": "epitaxy on Si from the vapour, or its doping, pretreatment or contamination", "equation": "SiH₂Cl₂(g) → SiH₂Cl* + Cl*", "surface": "H-covered Si(110): unreconstructed. Each dangling bond bears H, except at the reacting site. The site is two bonded surface atoms (Ge and Ge), which are bare. What it costs to uncover a site isn't counted. In the equation, * marks a group on the surface.", "molecules": ["dichlorosilane"], "series": [{"series": "dissociative adsorption, as the site's atoms change (reaction: SiH₂Cl₂(g) → SiH₂Cl* + Cl*; crystal: Si; face: (110); cover of the other sites: H; site: two bonded surface atoms)", "what_changes": "the site's atoms", "here": "at two bonded surface atoms (bare Ge and bare Ge)"}, {"series": "dissociative adsorption, as the face changes (reaction: SiH₂Cl₂(g) → SiH₂Cl* + Cl*; crystal: Si; cover of the other sites: H; site's atoms: Ge and Ge)", "what_changes": "the face", "here": "(110), at two bonded surface atoms (bare Ge and bare Ge)"}, {"series": "dissociative adsorption, as the reaction changes (crystal: Si; face: (110); cover of the other sites: H; at two bonded surface atoms (bare Ge and bare Ge))", "what_changes": "the reaction", "here": "SiH₂Cl₂(g) → SiH₂Cl* + Cl*"}], "method": {"structures": "The slab has 5 atomic layers, and was built at the bulk's r²SCAN+rVV10 lattice constants. Its lowest layer is held, as is the underside's ending of H. The top's reconstruction and cover were chosen, and weren't tested against others. A learned potential (or in a few steps a rule) proposed the step's product, and r²SCAN+rVV10 in our DFT code relaxed it and the surface before the step. Lower forms may exist. The periodic cell is 11.53 by 10.87 Å at 90°, with about 10 Å of vacuum along z. For this record each method relaxed all but the 24 held atoms again, in that same cell, by our quasi-Newton optimiser on VASP's forces, to 0.015 eV/Å unless a doubt says otherwise.", "dft": "Plane-wave PAW DFT in VASP 6.6.1, with a cutoff of 520 eV, a 2×2 mesh of k-points shifted from Γ by 0.5 and 0.5 of a step, Gaussian smearing of 0.02 eV, a dipole correction, and no spin unless a note says so. A value is r²SCAN+rVV10's unless it names another method.", "vibrations": "Each method's force constants are from central differences of its forces, at ±0.03 Å, or ±0.015 Å for an H on C, N, O, F or another H. Only the atoms whose positions are listed move: the added and the reacting groups, some other groups whose bond to H the step stretches, shortens or turns, and some of the atoms that hold them. The others are held in place, and atoms that a translation of the slab relates share their constants.", "bands": "A band gathers nearby modes with one assignment, and gives their summed intensity and their mean wavenumber, weighted by the intensities of r²SCAN+rVV10's modes. Another method's modes, and those with every moving H replaced by D, are matched by overlap, and left out where that is poor. Modes under 300 cm⁻¹ aren't given, nor the slab's own, nor most that are dark because like groups move out of phase. A band's coupling is the kinetic energy that the held neighbours would have as free masses, as a share of its own. It's stated from 4%, where the band is less sure, and the band is left out from 8%, or from 30% for a ligand's own motion. Some that are given still lie among the slab's own phonons, and would mix with them.", "assignments": "Our code makes the assignments, by each bond's share of the potential energy and the bends' kinetic energies. Shares are rough for bends, and for bonds in a ring or a bridge, so a name with a share under half is unsure too. “On” lists a group's bonded neighbours, and a dash says nothing of a bond's order. Symmetric and antisymmetric compare a bridge's bonds to like atoms, and otherwise the like bonds of the atom that is named first. A force constant is the Cartesian one between the bond's two atoms, along the bond, and not a valence one.", "intensities": "An intensity is the usual double-harmonic one, per mole of cells, for only the named directions of the field. The normal one is from the slope of the whole cell's dipole, so it includes the slab's screening, and is that for a field in the vacuum. That slope is found from the forces in fields of ±0.1 V/Å. The in-plane one sums both directions, from PBEsol's Born charges by perturbation theory, with no dipole correction. These are rough on so few k-points, and what their sum misses zero by is taken off the slab's own heavy atoms. ", "anharmonicity": "“With anharmonicity” is an estimate for stretches of H, which takes each bond as a Morse oscillator whose exponent is from DFT's forces at ±0.06 Å, with one exponent for all of a carbon's H. It's rough for hydrogen-bonded groups."}, "known_errors": ["Against 31 measured bands of groups on semiconductors, r²SCAN+rVV10's wavenumbers (with anharmonicity for stretches of H, and otherwise harmonic) are a median 0.6% off, or 12 cm⁻¹, with 12 too high. 30 are within 6%, and the worst is 7% off. Of 23 differences of 20 cm⁻¹ or more between like bands, 23 have the right sign, and their median error is 30%. That passed our marks, which were a median of 2.5%, nine in ten within 6%, four signs in five, and differences to 50%.", "Intensities weren't checked on surfaces. In 21 measured bands of 8 small gases, r²SCAN+rVV10's are a median 18% off, and lie between 0.7 and 1.6 times the measured ones, which are themselves unsure by 10 to 20%.", "The former's intensities of over 10 km/mol changed by a median of under 1% (at most 87%).", "The former's intensities of over 10 km/mol changed by a median 3% (at most 25%).", "Wavenumbers are unscaled, and are for this one structure at rest, with its periodic images moving in phase. Overtones, Fermi resonances, line widths, temperature, other conformers and sites, and coupling to groups that are held are all left out."], "before_the_step": {"moving_atoms": "Si₃H₃", "modes_given": "9 of 18", "bands": [{"assignment": "Si–H stretch of SiH on three Si", "at": "Si8 Si9", "modes": 2, "harmonic_per_cm": {"r²SCAN+rVV10": 2141, "rev-vdW-DF2": 2064, "PBEsol": 2078}, "with_anharmonicity_per_cm": 2061, "harmonic_with_D_per_cm": 1540, "bond_Å": {"r²SCAN+rVV10": 1.496, "rev-vdW-DF2": 1.509, "PBEsol": 1.51}, "force_constant_eV_per_Å2": 15.7}, {"assignment": "Si–H stretch of SiH on Ge and two Si", "at": "Si4", "modes": 1, "harmonic_per_cm": {"r²SCAN+rVV10": 2129, "rev-vdW-DF2": 2048, "PBEsol": 2061}, "with_anharmonicity_per_cm": 2048, "harmonic_with_D_per_cm": 1531, "bond_Å": {"r²SCAN+rVV10": 1.497, "rev-vdW-DF2": 1.511, "PBEsol": 1.513}, "force_constant_eV_per_Å2": 15.6}, {"assignment": "bend of SiH on three Si", "at": "Si8 Si9", "modes": 4, "harmonic_per_cm": {"r²SCAN+rVV10": 626, "rev-vdW-DF2": 603, "PBEsol": 590}, "range_per_cm": [618, 635], "harmonic_with_D_per_cm": 468, "normal_intensity_km_per_mol": {"r²SCAN+rVV10": 1.8, "rev-vdW-DF2": 1.6, "PBEsol": 1.5}}, {"assignment": "bend of SiH on Ge and two Si", "at": "Si4", "modes": 2, "harmonic_per_cm": {"r²SCAN+rVV10": 614, "rev-vdW-DF2": 590, "PBEsol": 578}, "range_per_cm": [609, 642], "harmonic_with_D_per_cm": 454, "normal_intensity_km_per_mol": {"r²SCAN+rVV10": 1.8, "rev-vdW-DF2": 2.0, "PBEsol": 1.1}}], "agreement": "rev-vdW-DF2's wavenumbers lie a mean 3.7% below r²SCAN+rVV10's. PBEsol's wavenumbers lie a mean 4.4% below r²SCAN+rVV10's.", "positions_Å": "Si4 1.92 2.67 13.63; Si8 3.84 6.80 13.62; Si9 7.69 6.80 13.62; H75 1.83 3.59 14.81; H78 3.85 5.91 14.82; H79 7.68 5.91 14.82"}, "after_the_step": {"moving_atoms": "Ge₂Si₄H₅Cl₂", "modes_given": "18 of 39", "bands": [{"assignment": "antisymmetric Si–H stretch of SiH₂ on Cl and Ge", "at": "Si83", "modes": 1, "harmonic_per_cm": {"r²SCAN+rVV10": 2246, "rev-vdW-DF2": 2174, "PBEsol": 2166}, "with_anharmonicity_per_cm": 2168, "harmonic_with_D_per_cm": 1622, "normal_intensity_km_per_mol": {"r²SCAN+rVV10": 0.1, "rev-vdW-DF2": 0.1, "PBEsol": 0.2}, "bond_Å": {"r²SCAN+rVV10": 1.478, "rev-vdW-DF2": 1.489, "PBEsol": 1.494}, "force_constant_eV_per_Å2": 17.3}, {"assignment": "symmetric Si–H stretch of SiH₂ on Cl and Ge", "at": "Si83", "modes": 1, "harmonic_per_cm": {"r²SCAN+rVV10": 2218, "rev-vdW-DF2": 2145, "PBEsol": 2141}, "with_anharmonicity_per_cm": 2141, "harmonic_with_D_per_cm": 1588, "bond_Å": {"r²SCAN+rVV10": 1.481, "rev-vdW-DF2": 1.493, "PBEsol": 1.497}, "force_constant_eV_per_Å2": 17.1}, {"assignment": "Si–H stretch of SiH on three Si", "at": "Si8 Si9", "modes": 2, "harmonic_per_cm": {"r²SCAN+rVV10": 2181, "rev-vdW-DF2": 2107, "PBEsol": 2109}, "with_anharmonicity_per_cm": 2104, "harmonic_with_D_per_cm": 1569, "bond_Å": {"r²SCAN+rVV10": 1.489, "rev-vdW-DF2": 1.502, "PBEsol": 1.505}, "force_constant_eV_per_Å2": 16.3}, {"assignment": "Si–H stretch of SiH on Ge and two Si", "at": "Si4", "modes": 1, "harmonic_per_cm": {"r²SCAN+rVV10": 2170, "rev-vdW-DF2": 2094, "PBEsol": 2105}, "with_anharmonicity_per_cm": 2091, "harmonic_with_D_per_cm": 1561, "bond_Å": {"r²SCAN+rVV10": 1.491, "rev-vdW-DF2": 1.504, "PBEsol": 1.505}, "force_constant_eV_per_Å2": 16.2}, {"assignment": "scissor of SiH₂ on Cl and Ge", "at": "Si83", "modes": 1, "harmonic_per_cm": {"r²SCAN+rVV10": 928, "rev-vdW-DF2": 891, "PBEsol": 865}, "harmonic_with_D_per_cm": 670}, {"assignment": "wag of SiH₂ on Cl and Ge", "at": "Si83", "modes": 1, "harmonic_per_cm": {"r²SCAN+rVV10": 802, "rev-vdW-DF2": 769, "PBEsol": 749}, "harmonic_with_D_per_cm": 598}, {"assignment": "twist of SiH₂ on Cl and Ge", "at": "Si83", "modes": 1, "harmonic_per_cm": {"r²SCAN+rVV10": 694, "rev-vdW-DF2": 663, "PBEsol": 649}, "harmonic_with_D_per_cm": 498, "normal_intensity_km_per_mol": {"r²SCAN+rVV10": 0.5, "rev-vdW-DF2": 0.3, "PBEsol": 0.3}}, {"assignment": "bend of SiH on Ge and two Si", "at": "Si4", "modes": 2, "harmonic_per_cm": {"r²SCAN+rVV10": 625, "rev-vdW-DF2": 600, "PBEsol": 585}, "range_per_cm": [620, 634], "harmonic_with_D_per_cm": 468, "normal_intensity_km_per_mol": {"r²SCAN+rVV10": 1.5, "rev-vdW-DF2": 0.4, "PBEsol": 1.7}}, {"assignment": "bend of SiH on three Si", "at": "Si8 Si9", "modes": 4, "harmonic_per_cm": {"r²SCAN+rVV10": 623, "rev-vdW-DF2": 601, "PBEsol": 585}, "range_per_cm": [608, 641], "harmonic_with_D_per_cm": 465}, {"assignment": "Si–Cl stretch of Cl on Si", "at": "Cl85", "modes": 1, "harmonic_per_cm": {"r²SCAN+rVV10": 535, "rev-vdW-DF2": 511, "PBEsol": 525}, "harmonic_with_D_per_cm": 525, "bond_Å": {"r²SCAN+rVV10": 2.06, "rev-vdW-DF2": 2.078, "PBEsol": 2.066}, "force_constant_eV_per_Å2": 14.6}, {"assignment": "rock of SiH₂ on Cl and Ge", "at": "Si83", "modes": 1, "harmonic_per_cm": {"r²SCAN+rVV10": 488, "rev-vdW-DF2": 467, "PBEsol": 451}, "harmonic_with_D_per_cm": 372, "normal_intensity_km_per_mol": {"r²SCAN+rVV10": 0.4, "rev-vdW-DF2": 0.4, "PBEsol": 0.5}, "in_plane_intensity_km_per_mol": {"PBEsol": 0.4}}, {"assignment": "Ge–Cl stretch of Cl on Ge", "at": "Cl84", "coupling_percent": 6, "modes": 1, "harmonic_per_cm": {"r²SCAN+rVV10": 367, "rev-vdW-DF2": 347, "PBEsol": 359}, "harmonic_with_D_per_cm": 362, "bond_Å": {"r²SCAN+rVV10": 2.208, "rev-vdW-DF2": 2.228, "PBEsol": 2.207}, "force_constant_eV_per_Å2": 10.4}, {"assignment": "Ge–Si stretch of SiH₂ on Cl and Ge", "at": "Si83", "coupling_percent": 5, "modes": 1, "harmonic_per_cm": {"r²SCAN+rVV10": 338, "rev-vdW-DF2": 324, "PBEsol": 330}, "harmonic_with_D_per_cm": 326, "normal_intensity_km_per_mol": {"r²SCAN+rVV10": 0.0, "rev-vdW-DF2": 0.0, "PBEsol": 0.0}, "in_plane_intensity_km_per_mol": {"PBEsol": 1.8}, "bond_Å": {"r²SCAN+rVV10": 2.393, "rev-vdW-DF2": 2.408, "PBEsol": 2.393}, "force_constant_eV_per_Å2": 8.0}], "agreement": "rev-vdW-DF2's wavenumbers lie a mean 4.0% below r²SCAN+rVV10's, and it agrees on the order of 22 of 22 pairs of bands 20 to 200 cm⁻¹ apart. PBEsol's wavenumbers lie a mean 4.6% below r²SCAN+rVV10's, and it agrees on the order of 22 of 22 pairs of bands 20 to 200 cm⁻¹ apart.", "positions_Å": "Ge2 3.79 1.29 13.70; Si4 1.90 2.73 13.65; Ge5 5.79 2.66 13.57; Si8 3.82 6.84 13.66; Si9 7.71 6.82 13.63; H75 1.90 3.61 14.85; H78 3.78 5.98 14.87; H79 7.75 5.96 14.85; Si83 3.97 0.30 15.87; Cl84 5.78 3.83 15.44; Cl85 2.60 1.24 17.08; H86 3.69 -1.14 15.93; H87 5.33 0.57 16.40"}, "difference_spectrum": {"about": "r²SCAN+rVV10's harmonic spectrum of the moving groups alone, after the step less before, for a field along the normal, with Gaussian lines 20 cm⁻¹ wide at half height. These are its largest peaks above 990 cm⁻¹ that come from the bands given, each as the km/mol of one line of the same height. A band that only shifts makes a loss beside a gain, though one of the two can be too low or too weak to be listed. Gases aren't included. Nor are any groups that were held, whose intensities can change by as much or more, as an adsorbate screens or turns them.", "peaks": [{"per_cm": 2218, "mostly": "symmetric Si–H stretch of SiH₂ on Cl and Ge"}, {"per_cm": 2180, "mostly": "Si–H stretch of SiH on three Si"}, {"per_cm": 2140, "mostly": "Si–H stretch of SiH on three Si"}], "held_groups": "By PBEsol's forces in fields of ±0.1 V/Å, and with each bond as a local mode, the held bonds' stretches' summed normal intensity goes from 48 to 35 km/mol for 7 Si–H."}, "run_times": ["r²SCAN+rVV10 relaxation in VASP, after a rough warm-up in PBEsol, 2 runs (82 to 87 atoms): 682 to 776 s each on 32 vCPUs (AMD EPYC, Intel Xeon).", "r²SCAN+rVV10 force constants and dipole derivatives by finite differences in VASP, after a rough warm-up in PBEsol, 6 runs (82 to 87 atoms): 1,804 to 5,199 s each on 32 vCPUs (AMD EPYC).", "r²SCAN+rVV10 forces in two fields along the normal in VASP, after a rough warm-up in PBEsol, 2 runs (82 to 87 atoms): 462 to 528 s each on 32 vCPUs (AMD EPYC, Intel Xeon).", "rev-vdW-DF2 relaxation in VASP, after a rough warm-up in PBEsol, 2 runs (82 to 87 atoms): 658 to 770 s each on 16 vCPUs (AMD EPYC).", "rev-vdW-DF2 force constants and dipole derivatives by finite differences in VASP, after a rough warm-up in PBEsol, 3 runs (82 to 87 atoms): 4,996 to 9,253 s each on 16 vCPUs (AMD EPYC, Intel Xeon).", "rev-vdW-DF2 forces in two fields along the normal in VASP, after a rough warm-up in PBEsol, 2 runs (82 to 87 atoms): 529 to 563 s each on 16 vCPUs (AMD EPYC).", "PBEsol relaxation in VASP, after a rough warm-up in PBEsol, 2 runs (82 to 87 atoms): 229 to 452 s each on 16 vCPUs (Intel Xeon).", "PBEsol force constants and dipole derivatives by finite differences in VASP, after a rough warm-up in PBEsol, 3 runs (82 to 87 atoms): 2,316 to 4,720 s each on 16 vCPUs (AMD EPYC, Intel Xeon).", "PBEsol Born charges by perturbation theory in VASP, after a rough warm-up in PBEsol, 2 runs (82 to 87 atoms): 1,851 to 3,293 s each on 16 vCPUs (AMD EPYC, Intel Xeon).", "PBEsol forces in two fields along the normal in VASP, after a rough warm-up in PBEsol, 2 runs (82 to 87 atoms): 333 to 335 s each on 16 vCPUs (AMD EPYC)."]}